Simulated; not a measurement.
{"series": "addition to dangling bonds, as the reaction changes (crystal: 4H-SiC; face: (11-20); cover of the other sites: H; at two bonded surface atoms (bare Si and bare C))", "what_changes": "the reaction", "about": "These values are gathered from the members' own records, and the series may have further members that aren't given here. A pair of members is compared in the methods that have both. The methods disagree on it if two put it in opposite orders, each by more than any stated margin, and it's otherwise too close to tell if one is within that margin. Signs are counted likewise. A percentage is null where the mean size is within the margin. Agreement between methods doesn't show that they're right.", "quantities": [{"quantity": "the largest rise on the whole way from the reactants to the products, any desorption included, in eV", "methods_and_checks": ["Plane-wave PAW DFT on slabs in the DFT code, with no zero-point terms. A learned potential proposed the structures, r²SCAN+rVV10 converged them, and any other method is a single point on those. This sort of step missed our check against measurements. Against the measured activation energy of acetylene's sticking on Si(001), with zero-point terms added and the lowest of our mechanisms, r²SCAN+rVV10 was 0.50 eV too low (311% of its size). On the same structures the error was 0.48 eV (302%) in HSE06-D3(BJ), 0.41 eV (255%) in rev-vdW-DF2, 0.01 eV (6%) in RPBE. An apparent activation energy of sticking is only a rough measure of the saddle's energy from the gas. RPBE has no dispersion term, so can put a state that dispersion binds, as it does a large adsorbed molecule, far too high. The methods' agreement is therefore also counted without it."], "members": [{"member": "SiCl₂(g) → SiCl₂*", "note": "No saddle was found.", "r²SCAN+rVV10": 0.0}, {"member": "SiHCl(g) → SiHCl*", "note": "No saddle was found.", "r²SCAN+rVV10": 0.0}, {"member": "SiH₂(g) → SiH₂*", "note": "No saddle was found. Its own record lists a doubt.", "r²SCAN+rVV10": 0.0}]}, {"quantity": "the reaction energy, in eV", "methods_and_checks": ["Plane-wave PAW DFT on slabs in the DFT code, with no zero-point terms. A learned potential proposed the structures, r²SCAN+rVV10 converged them, and any other method is a single point on those. This sort of step missed our check against measurements. Against the measured activation energy of acetylene's sticking on Si(001), with zero-point terms added and the lowest of our mechanisms, r²SCAN+rVV10 was 0.50 eV too low (311% of its size). On the same structures the error was 0.48 eV (302%) in HSE06-D3(BJ), 0.41 eV (255%) in rev-vdW-DF2, 0.01 eV (6%) in RPBE. An apparent activation energy of sticking is only a rough measure of the saddle's energy from the gas. RPBE has no dispersion term, so can put a state that dispersion binds, as it does a large adsorbed molecule, far too high. The methods' agreement is therefore also counted without it."], "members": [{"member": "SiCl₂(g) → SiCl₂*", "r²SCAN+rVV10": -2.22, "HSE06-D3(BJ)": -2.42, "rev-vdW-DF2": -1.87, "RPBE": -1.13, "ωB97M-V": -2.02}, {"member": "SiHCl(g) → SiHCl*", "r²SCAN+rVV10": -2.98, "HSE06-D3(BJ)": -3.13, "rev-vdW-DF2": -2.63, "RPBE": -2.02, "ωB97M-V": -2.74}, {"member": "SiH₂(g) → SiH₂*", "note": "Its own record lists a doubt.", "r²SCAN+rVV10": -3.51, "HSE06-D3(BJ)": -3.64, "rev-vdW-DF2": -3.19, "RPBE": -2.68, "ωB97M-V": -3.27}], "agreement": {"margin": 0.03, "all methods but RPBE": {"on_each_member's_sign": {"agree": 3, "disagree": 0}, "on_each_pair's_order": {"agree": 3, "disagree": 0}}, "all methods": {"on_each_member's_sign": {"agree": 3, "disagree": 0}, "on_each_pair's_order": {"agree": 3, "disagree": 0}}, "HSE06-D3(BJ) against r²SCAN+rVV10": {"on_each_member's_sign": {"agree": 3, "disagree": 0}, "on_each_pair's_order": {"agree": 3, "disagree": 0}, "mean_difference": -0.16, "mean_absolute_difference_as_percent_of_the_mean_size": 5.5, "mean_absolute_difference_in_changes_between_members_as_percent_of_their_mean_size": 5.4}, "rev-vdW-DF2 against r²SCAN+rVV10": {"on_each_member's_sign": {"agree": 3, "disagree": 0}, "on_each_pair's_order": {"agree": 3, "disagree": 0}, "mean_difference": 0.34, "mean_absolute_difference_as_percent_of_the_mean_size": 11.7, "mean_absolute_difference_in_changes_between_members_as_percent_of_their_mean_size": 2.3}, "ωB97M-V against r²SCAN+rVV10": {"on_each_member's_sign": {"agree": 3, "disagree": 0}, "on_each_pair's_order": {"agree": 3, "disagree": 0}, "mean_difference": 0.227, "mean_absolute_difference_as_percent_of_the_mean_size": 7.8, "mean_absolute_difference_in_changes_between_members_as_percent_of_their_mean_size": 3.1}, "RPBE against r²SCAN+rVV10": {"on_each_member's_sign": {"agree": 3, "disagree": 0}, "on_each_pair's_order": {"agree": 3, "disagree": 0}, "mean_difference": 0.96, "mean_absolute_difference_as_percent_of_the_mean_size": 33.1, "mean_absolute_difference_in_changes_between_members_as_percent_of_their_mean_size": 20.2}}}]}